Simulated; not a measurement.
{"formula": "Zr2MoRu5B2", "space_group": "P4/mbm", "property": "electric field gradients and quadrupole couplings", "method": {"name": "r²SCAN", "program": "dft", "known_error": "In our tests on 74 crystals, 83 quadrupole couplings of various elements lay typically 10% from the measured ones, and within 25% four times in five, though small ones can be far off."}, "notes": ["The gradients are for atoms at rest. Vzz is the tensor's principal value of largest size. A coupling is the size of eQVzz/h, for the isotope's tabulated quadrupole moment Q (Stone, IAEA, INDC(NDS)-0833, 2021). A site's number counts its element's sites in the structure's order."], "caution": "Some of these results are doubtful; see the notes after them.", "structure": {"cell": {"a": 9.42, "c": 3.065}, "sites": [["Zr", "4g", 0.1759, 0.6759, 0], ["Mo", "2a", 0, 0, 0], ["Ru", "2c", 0, 0.5, 0.5], ["Ru", "8j", 0.0708, 0.2165, 0.5], ["B", "4g", 0.3788, 0.8788, 0]], "relaxed_in": "r²SCAN", "starting_structure": "a calculated one from the Alexandria database"}, "values": {"sites": {"Zr": {"Vzz_1e21_V_per_m2": -3.12, "asymmetry": 0.65, "isotope": "91Zr", "quadrupole_coupling_size_MHz": 13.3, "highest_NQR_line_MHz": 3.73}, "Mo": {"Vzz_1e21_V_per_m2": -0.39, "asymmetry": 0.0, "isotope": "95Mo", "quadrupole_coupling_size_MHz": 0.207, "highest_NQR_line_MHz": 0.062}, "Ru1": {"Vzz_1e21_V_per_m2": 7.69, "asymmetry": 0.86, "isotope": "101Ru", "quadrupole_coupling_size_MHz": 85.5, "highest_NQR_line_MHz": 23.2}, "Ru2": {"Vzz_1e21_V_per_m2": 3.7, "asymmetry": 0.99, "isotope": "101Ru", "quadrupole_coupling_size_MHz": 41.2, "highest_NQR_line_MHz": 10.9}, "B": {"Vzz_1e21_V_per_m2": 0.03}}}, "ground_state": {"method": "r²SCAN", "program": "dft", "energy_above_hull_meV_per_atom": 0, "magnetic_order": "none"}, "notes_on_the_results": {"notes": ["By Löwdin's projections, B's p orbital along the axis of Vzz holds 0.89 electrons, and the two across it 0.87 each on average. These counts move charge from anions to cations, so they compare only between sites with like neighbours, and to about 0.03 electron. In our tests an imbalance of under 0.2 electron followed the gradient poorly.", "At Zr, Mo, Ru1 and Ru2, a coarser mesh of k-points may change the gradient by up to a quarter, or by 0.04 × 10²¹ V/m² where it is small.", "At B the asymmetry comes out as 0.51, with Vzz at right angles to c, and 11B's coupling and highest NQR line as 0.029 and 0.015 MHz. Only Vzz is given as a value, and it shows only that the gradient is near zero, since in a metal so small a one may be mostly the k-mesh's noise.", "Where the asymmetry is near 1, Vzz's sign and axis say little."]}, "run_times": {"this_property": ["r²SCAN single point with electric field gradients, 2 runs (20 atoms): 11 s (324 k-points) and 20 s (700 k-points) on 16 vCPUs.", "r²SCAN single point (20 atoms, 324 k-points): 13 s on 16 vCPUs (AMD EPYC).", "Together these used 12 vCPU-minutes."]}}